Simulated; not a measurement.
{"formula": "La2O2Se", "space_group": "P-3m1", "property": "point defect", "of": {"defect": "F on Se's site"}, "method": {"name": "r²SCAN supercell at one k-point, searched from several starting structures in PBEsol, corrected for its size, and set against HSE06's band edges", "program": "VASP 6.6.1, with our DFT code for the band edges and the permittivity, and pydefect 0.10.1 for the correction", "known_error": "Twenty donors' levels were 0.15 eV from measured ones on average, but the seven deeper than 0.1 eV were 0.4 off and the worst 1.4; formation energies were 0.5 eV off for Schottky and Frenkel pairs, nearly all in halides, and a like calculation of neutral oxygen vacancies was 0.8 eV off."}, "notes": ["Charges from +1 to −1 were calculated, in a supercell of 50 atoms whose images lie 10.1 Å apart. There, at one mean-value k-point, away from Γ, VASP relaxed twelve defect structures with PBEsol, and then, with r²SCAN, the best at each charge that the defect held. A relaxation stops, often at its first step in the second functional, once it is predicted to gain under 4 meV more in the first or 8 meV in the second, and that gain is counted. One that runs out of steps may have up to 50 meV left. The size correction (after Kumagai and Oba) uses a static permittivity of 15.7 to 16.2 by axis.", "The remaining notes are on the crystal's structure and ground state.", "The gap in r²SCAN is typically 20 to 30% too narrow, by our tests."], "caution": "Some of these results are doubtful; see the notes after them.", "values": {"host_band_gap_eV": 3.38, "stable_charges": [1, 0], "further_charges_may_be_stable": true, "transition_levels": [{"charges": "+1/0", "above_valence_band_eV": null, "below_conduction_band_eV": null}], "formation_energy_with_fermi_level_at_valence_band_top_eV": {"+1": -2.27, "0": null, "-1": 4.64}, "formation_energy_with_fermi_level_in_mid_gap_eV": -0.58, "growth_for_these_energies": {"favours_the_defect": "most", "chemical_potentials_from_elements_at_0_K_eV": {"F": -6.34, "Se": -4.7}, "in_equilibrium_with": ["elemental La", "solid La₂O₃ from the Materials Project", "solid LaOF from the Materials Project"]}}, "structure": {"cell": {"a": 4.093, "c": 7.172}, "sites": [["La", "2d", "1/3", "2/3", 0.2885], ["O", "2d", "1/3", "2/3", 0.6236], ["Se", "1a", 0, 0, 0]], "relaxed_in": "r²SCAN", "starting_structure": "a measured one from the Crystallography Open Database"}, "ground_state": {"method": "r²SCAN", "program": "our DFT code", "energy_above_hull_meV_per_atom": 0, "magnetic_order": "none"}, "notes_on_the_results": {"notes": ["Aligned by the mean electrostatic potential, HSE06's valence-band top lies 0.31 eV below r²SCAN's, and its conduction-band bottom 0.30 eV above r²SCAN's, whose gap is 2.77 eV with the supercell's settings. Unless it is said below, a deep level stays put while those edges move, so its depth changes by that edge's shift.", "The level (+1/0) isn't settled: at a charge of 0, the search for a trapped electron found only one that has at most a quarter of its orbital on any one atom, and whose depth this method can't give. It isn't known whether the defect can turn negative.", "At a charge of +1, it has 3 La at 2.56 Å and 3 O at 2.95 to 2.97 Å, where Se had 6 La at 3.14 Å and 6 O at 3.59 Å (of which 3 La are now 3.96 Å away and 3 O are now 4.30 to 4.33 Å away), and lies 1.0 Å off the site.", "At a charge of −1 it or the atoms near it can rearrange, but the best such structure that was found misses being stable by 0.19 eV where it comes nearest: it has 3 La at 2.58 to 2.64 Å and 3 O at 2.95 to 2.98 Å, where Se had 6 La at 3.14 Å and 6 O at 3.59 Å (of which 3 La are now 3.89 to 3.98 Å away and 3 O are now 4.17 to 4.27 Å away), and lies 0.9 Å off the site.", "Much of the conduction-band bottom lies on La, whose 4f levels r²SCAN misplaces, so the defect's levels are less sure than usual. At a charge of −1 the extra electrons spread widely from each of the search's usual starting structures that settled in PBEsol, whose conduction band lies too low. So four distorted starting structures were relaxed again at a k-point where that band lies 0.10 eV higher. None gave a settled structure with those electrons localised in the gap. A DX centre isn't ruled out.", "These further numbers aren't settled. A state at a charge of 0 isn't counted, since a carrier might trap itself more deeply. If it is counted, then by r²SCAN's own states, at +1, 0 and −1, (+1/0) lies 0.46 eV below the conduction-band bottom. At a charge of 0 the search for a trapped electron found one that is bound by 0.41 eV, but only 15% of it lies on its leading atom. The distortion that traps the electron costs 0.68 eV, so that its light would peak at 2.29 eV.", "These numbers aren't settled, and are only for information. With the Fermi level at the valence-band top, the formation energy came out at 1.06 eV or less at a charge of 0. A bound isn't a run's energy, but that of the next charge with a weakly bound carrier added.", "F₂ and O₂ are taken as no richer than at 1000 K and 1 bar, and all else is at 0 K. With the Fermi level less than 2.27 eV above the valence-band top its energy is below zero, so it would form until it had pushed the Fermi level back.", "Only the nearest neighbours are listed, so longer bonds may be left out. HSE06 often makes so wide a gap too narrow, by a few tenths of an eV or, in the widest, by over 2 eV, so levels may lie further from one edge or both than is given, and one just inside the true gap may be missed. The edges' error also passes into the formation energies of charged states, and of those with a shallow or localised carrier."]}, "run_times": {"this_property": ["Our DFT code, r²SCAN single point (5 atoms, 144 k-points): 4 s on 4 vCPUs (Intel Xeon 6975P-C).", "Our DFT code, HSE06 single point (5 atoms, 144 k-points): 18 s on 16 vCPUs (AMD EPYC).", "Our DFT code, r²SCAN single point with band energies (5 atoms, 196 k-points, bands at 4 k-points): 6 s on 4 vCPUs (Intel Xeon Platinum 8375C).", "Our DFT code, r²SCAN DFPT Γ-point phonons, permittivity and Born charges with their ground state (5 atoms, 196 k-points, further k-points of its own for the field's response): 12 s on 16 vCPUs (AMD EPYC).", "pydefect, finite-size charge corrections, 16 runs: 2 to 4 s each on 4 vCPUs, summing to 39 s.", "Its runs, timed or not, include those on the perfect crystal, and any on an element, but not those behind its hull of competing phases."]}}